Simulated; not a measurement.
{"formula": "CuV2O6", "space_group": "P-1", "property": "magnetic ordering temperature, exchange couplings and magnons", "method": {"name": "r²SCAN fit to collinear orders' energies, with a classical Monte Carlo", "program": "The DFT code and UppASD 6.0.2", "known_error": "On insulators in our tests, it came within a quarter of the measured ordering temperature for 8 of 17, and was mostly too high."}, "notes": ["These values belong to the calculated collinear order, which may well not be the real one, and another order would have others.", "The couplings are from the energies of collinear orders, with the relaxed crystal held. 28 runs were made, in cells of up to 36 atoms. The k-meshes have 24 to 60 points.", "The Curie–Weiss temperature is much rougher than an ordering temperature, and can have the wrong sign where couplings compete.", "With the same couplings, quantum spins S would have mean-field and Curie–Weiss temperatures (S + 1)/S times as large as these classical ones.", "The remaining notes are on the crystal's structure and ground state.", "r²SCAN can choose the wrong magnetic order, or give one to a crystal that really has none."], "caution": "Some of these results are doubtful; see the notes after them.", "structure": {"cell": {"a": 3.592, "b": 4.904, "c": 6.681, "alpha": 77.6, "beta": 86.51, "gamma": 73.87}, "sites": [["Cu", "1a", 0, 0, 0], ["V", "2i", 0.2122, 0.548, 0.681], ["O", "2i", 0.081, 0.8651, 0.752], ["O", "2i", 0.2856, 0.2825, 0.8877], ["O", "2i", 0.2733, 0.4688, 0.3986]], "relaxed_in": "r²SCAN", "starting_structure": "a calculated one from the Materials Project"}, "values": {"curie_temperature_K": null}, "ground_state": {"method": "r²SCAN", "program": "dft", "energy_above_hull_meV_per_atom": 0, "magnetic_order": "ferromagnetic", "kind_of_order_is_decided_in_this_method": false}, "notes_on_the_results": {"notes": ["This fit gave KCuF₃ five times its measured temperature, so with spins on Cu none of the figures below is given as a value.", "They are fitted to E = −Σ J e·e over pairs of unit vectors, so a positive J favours parallel spins. There are 9 couplings, out to 7.5 Å, which take in those of longer bonds. Of the couplings, 3 are too small to tell from none, and taken as none. The fit misses the energies by 0.03 meV per spin, where those energies span 1.6 meV per spin. With only 7 of the couplings it misses by 0.04, so the others may be standing in for something else, and the results are rough. The spins are Cu 1.0 μB, by the orders' net moments. One of the orders lies 0.24 meV per spin below the calculated order.", "The chief couplings in meV, each with the first atom's number of such neighbours: Cu–Cu −0.08 (2 at 3.59 Å), +0.68 (2 at 4.90 Å), −0.05 (2 at 5.21 Å), +0.02 (2 at 6.84 Å), −0.02 (2 at 7.18 Å), −0.02 (2 at 7.39 Å).", "All of one atom's couplings add up to: Cu +1.07 meV.", "Cooled in UppASD, the model ends in another collinear order, 0.25 meV per spin below this order. That gain is 31.6% of the cooled state's energy. In that state the Cu–Cu pairs at 3.59 Å that are parallel in this order have a mean cosine of −1.00, and the Cu–Cu pairs at 5.21 Å that are parallel in this order have a mean cosine of −1.00.", "In a classical Monte Carlo (UppASD) the cooled state orders at 2.3 K, against 6.1 K in mean field. That state isn't the collinear order that was calculated. In one direction the order has next to no stiffness, so the Monte Carlo's figure depends much on the shape of the sample that was simulated, and isn't given as a value. The Curie–Weiss temperature is +4.1 K.", "The remaining notes are on the crystal's structure and ground state.", "The magnetic order is undecided, since the lowest states are too close to rank with confidence.", "The gap depends on the order: in r²SCAN and on the same k-points, another state, with opposed spins and no net moment, has a gap that is 0.07 eV wider.", "Without a U, the gap in r²SCAN of a compound with moments on an open d shell can be several times too narrow."]}, "run_times": {"this_property": ["r²SCAN single point, 28 runs (spin-polarised): from 5 s (18 atoms, 45 k-points) to 57 s (36 atoms, 30 k-points) on 16 vCPUs, summing to 12 min.", "UppASD, classical Heisenberg Monte Carlo temperature scan with the model's ground state (1 spin and 6 couplings per cell, supercells of some thousands of spins): 30 s on 16 vCPUs (AMD EPYC).", "Together these used 3.4 vCPU-hours."]}}